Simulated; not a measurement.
{"formula": "NdScO3", "space_group": "Pnma", "property": "a U for most anions' p and metals' d shells, and the gap", "method": {"name": "ACBN0, starting from the crystal as relaxed in r²SCAN", "program": "Octopus 16.4; Quantum ESPRESSO 7.5", "run_in": "PBEsol+U by ACBN0", "as_run": ["Octopus calculated a U, less its J, for each shell below, from its own orbitals and occupations by ACBN0, self-consistently in PBEsol, without spin or spin–orbit coupling and with no atom moved."], "by_quantity": ["band gap: PBEsol with ACBN0's U's"], "in_general": "ACBN0 gives most anions' p shells and most metals' filled or filling d shells a U, from their Hartree–Fock energy, self-consistently in PBEsol without spin–orbit coupling. Its orbitals aren't orthogonalised, which can change gaps by 1 eV. A magnet starts from its ground state's order, and its orbitals' states aren't searched. On 67 crystals, four magnetic, our tests missed measured gaps by 0.5 eV on average, and by up to 2.4. Octopus calculates the U's and the bands, and Quantum ESPRESSO checks the gap with the same U's. Our own scripts read the gaps from them.", "caveats": ["Our PAW files hold the 4f electrons of Nd in the core, as those of a trivalent ion, so its 4f moments and levels are left out unless a method treats that shell by name."]}, "notes": ["Octopus calculated a U, less its J, for each shell below, from its own orbitals and occupations by ACBN0, self-consistently in PBEsol, without spin or spin–orbit coupling and with no atom moved.", "The band edges were sought on the k-mesh, and at the ground state's own edges and nearest valleys.", "The 4f electrons of Nd are held in the core, so their levels are left out of the gap.", "The pseudopotential of Nd was made with PBE."], "values": {"band_gap_by_ACBN0_in_eV": 6.15, "mean_U_of_the_most_electronegative_anion's_p_shell_by_ACBN0_in_eV": 8.2}, "structure": {"cell": {"a": 5.8, "b": 8.02, "c": 5.579}, "sites": [["Nd", "4c", 0.0562, 0.25, 0.4844], ["Sc", "4a", 0, 0, 0], ["O", "4c", 0.4602, 0.25, 0.6081], ["O", "8d", 0.2002, 0.5572, 0.6991]], "relaxed_in": "r²SCAN", "starting_structure": "a measured one from the Crystallography Open Database"}, "notes_on_the_results": {"notes": ["Hubbard U: Sc 3d 0.23, O1 2p 8.14 and O2 2p 8.25 eV. No other shell gets one. A state counts towards a U by its share on that shell, so the U is smaller, often by half, where the shell's band mixes with another.", "Band gap: those U's give 6.15 eV (Quantum ESPRESSO, which checks it, gives 6.21 eV). It is direct. In plain PBEsol, on the same structure, the gap is 4.32 eV."]}, "run_times": {"this_calculation": ["Octopus, PBEsol ACBN0 self-consistent DFT+U ground state with a second run without U (20 atoms, 32 k-points, 34×34×48 real-space grid): 36 min on 16 vCPUs (AMD EPYC)."]}}